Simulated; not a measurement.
{"formula": "LaSnF7", "space_group": "P2_1", "property": "electronic permittivity and Born charges", "method": {"name": "HSE06 perturbation theory, with the ions held, on the structure from r²SCAN", "program": "dft", "known_error": "In our tests of HSE06 on 19 crystals without moments, the electronic permittivity was typically 2% from the measured one, and at worst 35% too low."}, "notes": ["The indices and the reflectance, at normal incidence, hold well below the gap and above the vibrations, and the polarisability is by Clausius and Mossotti's relation. A single permittivity is a mean over directions, and the single index and the reflectance follow from the mean electronic permittivity. The principal indices are listed lowest first, and the birefringence is their spread.", "Tensors have x along a and y in the plane of a and b, and a Born tensor is that of the atom at its site's listed position, with a row for each direction of the field. An element's sites are numbered in the structure's order.", "The structure's stability wasn't tested in HSE06.", "The values leave out spin–orbit coupling.", "The remaining notes are on the crystal's structure and ground state.", "The gap of a halide in r²SCAN is typically 25 to 35% too narrow, by our tests."], "caution": "The crystal's structure or ground state is in some doubt; see the notes after the results.", "structure": {"cell": {"a": 6.29, "b": 5.808, "c": 8.459, "beta": 102.05}, "sites": [["La", "2a", 0.1621, 0, 0.1884], ["Sn", "2a", 0.3073, 0.0106, 0.7228], ["F", "2a", 0.0609, 0.7977, 0.7123], ["F", "2a", 0.0643, 0.6709, 0.0305], ["F", "2a", 0.1113, 0.2795, 0.7077], ["F", "2a", 0.2613, 0.001, 0.4861], ["F", "2a", 0.3588, 0.021, 0.9607], ["F", "2a", 0.4524, 0.729, 0.2739], ["F", "2a", 0.4781, 0.258, 0.2609]], "relaxed_in": "r²SCAN", "starting_structure": "a guess, made by putting other elements into another crystal's structure, and relaxing or resizing it with learned potentials"}, "values": {"electronic_permittivity": 2.09, "refractive_index": 1.44, "principal_refractive_indices": [1.442, 1.443, 1.451], "birefringence": 0.009, "reflectance_below_the_gap": 0.033, "electronic_polarisability_Å3_per_formula_unit": 9.6, "electronic_permittivity_tensor": [[2.08, 0, 0], [0, 2.08, 0], [0, 0, 2.1]], "born_charges_e": [{"site": "La", "mean": 4.07, "tensor": [[3.95, -0.09, 0.12], [-0.09, 4.05, -0.06], [0.07, 0.1, 4.21]]}, {"site": "Sn", "mean": 3.95, "tensor": [[4.01, -0.08, -0.11], [0.06, 3.91, 0], [-0.05, 0.03, 3.93]]}, {"site": "F1", "mean": -1.1, "tensor": [[-1.31, -0.6, 0.14], [-0.65, -1.26, 0.11], [0.15, 0.13, -0.74]]}, {"site": "F2", "mean": -1.27, "tensor": [[-0.87, -0.34, -0.36], [-0.36, -1.49, -0.75], [-0.33, -0.68, -1.46]]}, {"site": "F3", "mean": -1.11, "tensor": [[-1.31, 0.63, 0.16], [0.62, -1.28, -0.11], [0.17, -0.11, -0.74]]}, {"site": "F4", "mean": -1.18, "tensor": [[-0.68, 0.01, 0], [-0.01, -0.66, -0.03], [0.02, -0.02, -2.19]]}, {"site": "F5", "mean": -1.05, "tensor": [[-0.92, -0.01, 0.39], [-0.01, -0.68, 0.01], [0.33, 0, -1.55]]}, {"site": "F6", "mean": -1.16, "tensor": [[-1.48, 0.72, -0.17], [0.7, -1.28, 0.15], [-0.18, 0.17, -0.72]]}, {"site": "F7", "mean": -1.15, "tensor": [[-1.4, -0.68, -0.16], [-0.7, -1.32, -0.15], [-0.17, -0.16, -0.72]]}]}, "ground_state": {"method": "r²SCAN", "program": "dft", "energy_above_hull_meV_per_atom": 6, "magnetic_order": "none"}, "notes_on_the_results": {"notes": ["The remaining notes are on the crystal's structure and ground state.", "The crystal lies 6 meV per atom above another structure of this formula, one from the Materials Project in space group P2_1/c."]}, "run_times": {"this_property": ["HSE06 single point (18 atoms, 12 k-points): 12 s on 16 vCPUs (AMD EPYC).", "HSE06 DFPT permittivity and Born charges with their ground state (18 atoms, 12 k-points, further k-points of its own for the field's response): 49 s on 16 vCPUs (AMD EPYC).", "Together these used 16 vCPU-minutes."]}}